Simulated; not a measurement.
{"formula": "BaAg2S2", "space_group": "P-3m1", "property": "core-level shift in X-ray photoemission", "of": {"line": "Ag 3d", "reference": "silver, in space group 225"}, "method": {"name": "r²SCAN without spin–orbit coupling, with a core electron taken out of one atom in a supercell of 45 atoms, and the valence electrons relaxed (ΔSCF). Our own script subtracts the reference crystal's result", "program": "VASP 6.6.1, with our DFT code and pydefect 0.10.1 for a charged supercell's images", "known_error": "In our tests on 31 lines of mostly covalent crystals with a gap and no oxygen or halogen, it missed the measured shifts by 0.3 eV on average, usually too high, and by about 0.9 in diamond, AlN and ZnS, while in ionic oxides most shifts were about 1 eV too high."}, "notes": ["The hole leaves the supercell charged. The screening part includes a correction of +0.31 eV for its periodic images, with the electrons' permittivity of 6.3 to 6.5 that our DFT code gives in r²SCAN.", "Counted from the valence band's top, as the known error's measurements of such crystals are too, a shift tells as much of that top as of the atom's charge. Counted from the Fermi level, as most spectra are, the line would lie higher by up to that top's real distance from the conduction band. The top is r²SCAN's, whose error differs between kinds of state, so a small shift between two crystals with unlike tops may be the functional's.", "A positive shift is a higher binding energy than the reference's. The initial-state part is from the level's depth in the ground state, and the screening part is positive where the hole is screened less well than in the reference. Satellites, vibrations and surfaces are left out.", "The level's depth is from the crystal's own cell, and the screening part from two runs of the supercell with the same settings, with the hole and without. There the hole's atom is a species of its own, and the others may have softer PAW files.", "The reference was calculated at its measured structure.", "The remaining notes are on the crystal's structure and ground state.", "A real form can lie above another if it is made at high pressure or temperature. DFT can also misrank two forms, as r²SCAN puts rutile above anatase, and hcp Co above bcc.", "r²SCAN puts Cu's and Ag's filled d levels too high, so such a compound's gap is typically 0.6 to 1.1 eV too narrow, and can close."], "caution": "The crystal's structure or ground state is in some doubt; see the notes after the results.", "values": {"binding_energy_from_the_valence_band_top_eV": 367.51, "binding_energy_shift_eV": -0.79, "initial_state_part_eV": -1.74, "screening_part_eV": 0.94, "counted_from": "the valence band's top", "reference_counted_from": "the Fermi level"}, "structure": {"cell": {"a": 4.385, "c": 7.241}, "sites": [["Ag", "2d", "1/3", "2/3", 0.3764], ["Ba", "1a", 0, 0, 0], ["S", "2d", "1/3", "2/3", 0.7441]], "relaxed_in": "r²SCAN", "starting_structure": "a measured one from the Crystallography Open Database"}, "ground_state": {"method": "r²SCAN", "program": "our DFT code", "energy_above_hull_meV_per_atom": 26, "magnetic_order": "none"}, "notes_on_the_results": {"notes": ["The remaining notes are on the crystal's structure and ground state.", "The crystal lies 26 meV per atom above another structure of this formula, one from our own calculations in space group R-3."]}, "run_times": {"this_property": ["Our DFT code, r²SCAN DFPT permittivity and Born charges with their ground state (5 atoms, 196 k-points, 196-point k-mesh for the density and further k-points of its own for the field's response): 28 s on 4 vCPUs (Intel Xeon).", "pydefect, image-charge correction: 2 s on 4 vCPUs (AMD EPYC).", "Its runs, timed or not, include those on its reference."]}}